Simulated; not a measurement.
{"formula": "RbMnNpS4", "space_group": "P2_1/m", "property": "band gap", "method": {"name": "HSE06, without phonons or spin–orbit coupling", "program": "dft", "known_error": "We have no test on such magnets, and in our tests on four magnetic dioxides of actinides HSE06 missed the measured gap by 0.3 eV on average."}, "notes": ["HSE06 can hold up moments and open a false gap in a compound that is really a metal, as many with one d electron or a mixed valence are.", "HSE06 with spin–orbit coupling isn't set up here for magnets.", "Spin–orbit coupling, which is left out, splits a partly filled f shell, and may change this gap markedly.", "The remaining notes are on the crystal's structure and ground state.", "A partly filled 5f shell has several states in r²SCAN, and a calculation can end in one that is up to 0.1 eV per atom above the lowest, with another gap and another ranking of the magnetic orders.", "The ground state's moments on neptunium are the spins alone, without the orbital moments that spin–orbit coupling brings. The real moments on neptunium, and their order, may be quite different, or they may vanish.", "r²SCAN puts the filled 5f levels of neptunium too high and the empty ones too low, which can close a gap, and then makes its magnetic order unreliable.", "r²SCAN+rVV10 can give a metal moments that are too large, or that the real one lacks, and can choose the wrong order."], "caution": "The crystal's structure or ground state is in some doubt; see the notes after the results.", "structure": {"cell": {"a": 6.425, "b": 6.272, "c": 9.091, "beta": 109.48}, "sites": [["Rb", "2e", 0.2396, 0.25, 0.4426], ["Mn", "2e", 0.7213, 0.25, 0.8259], ["Np", "2e", 0.2645, 0.25, 0.9495], ["S", "2e", 0.9273, 0.25, 0.6724], ["S", "2e", 0.9297, 0.25, 0.0759], ["S", "4f", 0.4757, 0.5094, 0.793]], "relaxed_in": "r²SCAN+rVV10", "starting_structure": "a calculated one from the Alexandria database"}, "values": {"band_gap_eV": 0.52, "gap_type": "direct", "valence_top_at": "Γ", "conduction_bottom_at": "Γ", "least_direct_gap_eV": 0.52, "band_gap_with_spin_orbit_eV": null}, "ground_state": {"method": "r²SCAN+rVV10", "program": "dft", "energy_above_hull_meV_per_atom": 84, "band_gap_eV": 0.0, "band_gap_with_spin_orbit_eV": 0.0, "magnetic_order": "ferromagnetic", "kind_of_order_is_decided_in_this_method": false}, "notes_on_the_results": {"notes": ["Both edges belong to the majority spin.", "The structure was relaxed as a metal's, since r²SCAN+rVV10 leaves it no gap.", "The remaining notes are on the crystal's structure and ground state.", "The magnetic order is undecided, since the lowest states are too close to rank with confidence.", "The ground state's bands, in r²SCAN+rVV10, touch or overlap only slightly, and that functional can close a real gap."]}, "run_times": {"this_property": ["HSE06 single point with band energies, 2 runs (14 atoms, 48 k-points, spin-polarised): 10 min (bands at 12 k-points) and 14 min (bands at 5 k-points) on 16 vCPUs (AMD EPYC).", "HSE06 single point with band energies (14 atoms, 48 k-points, bands at 12 k-points, spin-polarised): 9.7 min on 32 vCPUs (AMD EPYC).", "PBEsol+U single point, 3 runs (14 atoms, 12 k-points, spin-polarised): 20 to 90 s each on 4 vCPUs (Intel Xeon), summing to 3.1 min.", "PBEsol+U search for the lowest filling of the orbitals (14 atoms, 12 k-points, spin-polarised, light settings): 48 s on 4 vCPUs (Intel Xeon).", "Together these used 12 vCPU-hours."]}}